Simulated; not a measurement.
{"material": "Cu(001) on Ta-ended TaB₂(0001) (aluminium diboride structure)", "family": "metal films on borides", "design": {"metal": "Cu(001)", "substrate": "TaB2(0001):Ta"}, "interface": "Cu(001) on Ta-ended TaB₂(0001) (aluminium diboride structure)", "metal_structure": "fcc", "model": "A clean film on a clean face, at 0 K. It is strained to a common cell with at least six of its atoms to a layer, and never to a smaller one or a multiple of that, even where the two lattices match, so it usually meets the face at many different sites. The work of adhesion is the work to part them, or twice the metal's surface energy if that is less. The contact angle follows from it by the Young–Dupré equation.", "method": "r²SCAN+rVV10 with PAW at 450 eV, in the DFT code. The learned potential PET-MAD searched for the face's reconstruction and the film's placing, and DFT relaxed the lowest that it found, with the ceramic's lower half held and the film's outer layers rigid. There is no dipole correction. Each material's crystal and surface energy, and an insulator's band edges, were calculated once beforehand, and aren't among this design's timed runs.", "check_against_measurements": {"summary": "The work of adhesion was compared with published wetting, mostly read at second hand (Samsonov 1973, Passerone 2006 and 2007, and others). Nearly all is of liquid drops, whose works were divided by 0.78, the median ratio of the liquids' measured tensions to the calculated surface energies. On 18 pairs, changes were 1.21 J/m² off, against 1.36 for predicting none. All 18 were calculated to wet fully, though 13 were measured at over 90°, perhaps on oxidised faces. Each value is then twice the metal's surface energy, whatever the substrate. With one disputed pair, Cu on TiB₂, the method is no better than predicting no change. The height is unchecked. Those pairs are all on TiB₂, ZrB₂ and HfB₂, so the other borides are unchecked, as are films of Sb, Bi and compounds.", "properties": {"work of adhesion": {"bar": "missed, with an error in a change of 1.21 J/m² where at most 0.45 was allowed, and 55% of signs right where 80% were needed", "least_change_taken_as_resolved": "1.3 J/m²"}}}, "work_of_adhesion_J_per_m2": 4.04, "work_to_part_J_per_m2": 4.67, "work_to_part_before_sides_relax_J_per_m2": 4.76, "work_to_part_by_PET_MAD_J_per_m2": 3.8, "contact_angle_degrees": 0, "metal_surface_energy_J_per_m2": 2.02, "ceramic_surface_energy_mean_of_both_faces_J_per_m2": 2.98, "first_layer_above_highest_ceramic_atom_angstrom": 2.11, "first_layer_to_nearest_ceramic_atom": {"Cu–B": {"least_angstrom": 3.69, "mean_angstrom": 3.72}, "Cu–Ta": {"least_angstrom": 2.56, "mean_angstrom": 2.59}}, "area_angstrom2": 66.0, "film_principal_strains": [0.0615, -0.0194], "angle_as_laid_between_film_shortest_in_plane_bond_and_face_shortest_repeat_degrees": 0.0, "k_mesh": [5, 2, 1], "structure_relaxed_by_PET_MAD": {"cell_angstrom": [[-0.0, 5.346, 0.0], [-12.345, 0.0, 0.0], [0.0, 0.0, 26.577]], "elements": ["B", "B", "B", "B", "B", "B", "B", "B", "B", "B", "B", "B", "B", "B", "B", "B", "Ta", "Ta", "Ta", "Ta", "Ta", "Ta", "Ta", "Ta", "B", "B", "B", "B", "B", "B", "B", "B", "B", "B", "B", "B", "B", "B", "B", "B", "Ta", "Ta", "Ta", "Ta", "Ta", "Ta", "Ta", "Ta", "B", "B", "B", "B", "B", "B", "B", "B", "B", "B", "B", "B", "B", "B", "B", "B", "Ta", "Ta", "Ta", "Ta", "Ta", "Ta", "Ta", "Ta", "Cu", "Cu", "Cu", "Cu", "Cu", "Cu", "Cu", "Cu", "Cu", "Cu", "Cu", "Cu", "Cu", "Cu", "Cu", "Cu", "Cu", "Cu", "Cu", "Cu", "Cu", "Cu", "Cu", "Cu", "Cu", "Cu", "Cu", "Cu", "Cu", "Cu", "Cu", "Cu", "Cu", "Cu", "Cu", "Cu", "Cu", "Cu", "Cu", "Cu"], "positions_angstrom": [[-9.259, 1.782, 5.5], [-10.802, 4.455, 5.5], [-6.173, 1.782, 5.5], [-7.716, 4.455, 5.5], [-3.087, 1.782, 5.5], [-4.63, 4.455, 5.5], [-0.0, 1.782, 5.5], [-1.544, 4.455, 5.5], [-7.715, 0.891, 5.5], [-9.258, 3.563, 5.5], [-4.629, 0.891, 5.5], [-6.172, 3.563, 5.5], [-1.543, 0.891, 5.5], [-3.086, 3.563, 5.5], [-10.802, 0.891, 5.5], [-12.345, 3.563, 5.5], [-9.259, 5.345, 7.149], [-10.802, 2.673, 7.149], [-6.172, 5.345, 7.149], [-7.716, 2.673, 7.149], [-3.086, 5.345, 7.149], [-4.629, 2.673, 7.149], [-0.0, 5.345, 7.149], [-1.543, 2.673, 7.149], [-9.259, 1.782, 8.772], [-10.802, 4.455, 8.772], [-6.172, 1.782, 8.772], [-7.716, 4.455, 8.772], [-3.086, 1.782, 8.772], [-4.629, 4.455, 8.772], [-0.0, 1.782, 8.772], [-1.543, 4.455, 8.772], [-7.716, 0.891, 8.772], [-9.259, 3.564, 8.772], [-4.629, 0.891, 8.772], [-6.172, 3.564, 8.772], [-1.543, 0.891, 8.772], [-3.086, 3.564, 8.772], [-10.802, 0.891, 8.772], [-0.0, 3.564, 8.772], [-9.258, 0.0, 10.427], [-10.801, 2.673, 10.43], [-6.171, 0.0, 10.428], [-7.716, 2.673, 10.428], [-3.086, 0.0, 10.428], [-4.629, 2.673, 10.425], [0.001, 0.0, 10.426], [-1.542, 2.673, 10.428], [-9.256, 1.784, 12.089], [-10.802, 4.452, 12.071], [-6.169, 1.779, 12.07], [-7.72, 4.455, 12.079], [-3.09, 1.78, 12.07], [-4.629, 4.457, 12.09], [-0.002, 1.784, 12.088], [-1.538, 4.454, 12.076], [-7.72, 0.893, 12.08], [-9.256, 3.564, 12.089], [-4.629, 0.89, 12.091], [-6.169, 3.568, 12.07], [-1.539, 0.893, 12.077], [-3.09, 3.568, 12.07], [-10.802, 0.896, 12.071], [-12.347, 3.564, 12.089], [-9.291, 0.001, 13.65], [-10.801, 2.674, 13.631], [-6.203, -0.0, 13.628], [-7.666, 2.673, 13.636], [-3.05, 0.0, 13.627], [-4.63, 2.674, 13.655], [0.03, 0.002, 13.65], [-1.591, 2.672, 13.633], [-10.823, 4.098, 15.792], [-8.356, 4.026, 15.784], [-5.879, 3.932, 15.79], [-3.422, 3.943, 15.788], [-13.287, 4.036, 15.783], [-10.817, 6.591, 15.792], [-8.352, 6.661, 15.785], [-5.873, 6.751, 15.79], [-3.417, 6.749, 15.787], [-13.281, 6.657, 15.784], [-12.068, 5.344, 17.584], [-9.573, 5.343, 17.581], [-7.101, 5.344, 17.53], [-4.65, 5.343, 17.512], [-2.197, 5.347, 17.532], [-12.045, 2.673, 17.517], [-9.598, 2.672, 17.519], [-7.136, 2.672, 17.561], [-4.647, 2.669, 17.593], [-2.161, 2.675, 17.556], [-10.822, 4.009, 19.296], [-8.353, 4.009, 19.296], [-5.884, 4.009, 19.296], [-3.415, 4.009, 19.296], [-13.291, 4.009, 19.296], [-10.822, 6.682, 19.296], [-8.353, 6.682, 19.296], [-5.884, 6.682, 19.296], [-3.415, 6.682, 19.296], [-13.291, 6.682, 19.296], [-12.057, 5.345, 21.077], [-9.588, 5.345, 21.077], [-7.119, 5.345, 21.077], [-4.65, 5.345, 21.077], [-2.181, 5.345, 21.077], [-12.057, 2.672, 21.077], [-9.588, 2.672, 21.077], [-7.119, 2.672, 21.077], [-4.65, 2.672, 21.077], [-2.181, 2.672, 21.077]]}, "structure_relaxed_by_DFT": {"cell_angstrom": [[-0.0, 5.346, 0.0], [-12.345, 0.0, 0.0], [0.0, 0.0, 26.577]], "elements": ["B", "B", "B", "B", "B", "B", "B", "B", "B", "B", "B", "B", "B", "B", "B", "B", "Ta", "Ta", "Ta", "Ta", "Ta", "Ta", "Ta", "Ta", "B", "B", "B", "B", "B", "B", "B", "B", "B", "B", "B", "B", "B", "B", "B", "B", "Ta", "Ta", "Ta", "Ta", "Ta", "Ta", "Ta", "Ta", "B", "B", "B", "B", "B", "B", "B", "B", "B", "B", "B", "B", "B", "B", "B", "B", "Ta", "Ta", "Ta", "Ta", "Ta", "Ta", "Ta", "Ta", "Cu", "Cu", "Cu", "Cu", "Cu", "Cu", "Cu", "Cu", "Cu", "Cu", "Cu", "Cu", "Cu", "Cu", "Cu", "Cu", "Cu", "Cu", "Cu", "Cu", "Cu", "Cu", "Cu", "Cu", "Cu", "Cu", "Cu", "Cu", "Cu", "Cu", "Cu", "Cu", "Cu", "Cu", "Cu", "Cu", "Cu", "Cu", "Cu", "Cu"], "positions_angstrom": [[-9.259, 1.782, 5.5], [-10.802, 4.455, 5.5], [-6.173, 1.782, 5.5], [-7.716, 4.455, 5.5], [-3.087, 1.782, 5.5], [-4.63, 4.455, 5.5], [-0.0, 1.782, 5.5], [-1.544, 4.455, 5.5], [-7.715, 0.891, 5.5], [-9.258, 3.563, 5.5], [-4.629, 0.891, 5.5], [-6.172, 3.563, 5.5], [-1.543, 0.891, 5.5], [-3.086, 3.563, 5.5], [-10.802, 0.891, 5.5], [-12.345, 3.563, 5.5], [-9.259, 5.345, 7.149], [-10.802, 2.673, 7.149], [-6.172, 5.345, 7.149], [-7.716, 2.673, 7.149], [-3.086, 5.345, 7.149], [-4.629, 2.673, 7.149], [0.0, 5.345, 7.149], [-1.543, 2.673, 7.149], [-9.259, 1.782, 8.772], [-10.802, 4.455, 8.772], [-6.172, 1.782, 8.772], [-7.716, 4.455, 8.772], [-3.086, 1.782, 8.772], [-4.629, 4.455, 8.772], [0.0, 1.782, 8.772], [-1.543, 4.455, 8.772], [-7.716, 0.891, 8.772], [-9.259, 3.564, 8.772], [-4.629, 0.891, 8.772], [-6.172, 3.564, 8.772], [-1.543, 0.891, 8.772], [-3.086, 3.564, 8.772], [-10.802, 0.891, 8.772], [0.0, 3.564, 8.772], [-9.257, -0.001, 10.425], [-10.802, 2.672, 10.426], [-6.17, -0.001, 10.426], [-7.719, 2.672, 10.425], [-3.089, -0.001, 10.426], [-4.63, 2.672, 10.426], [-0.002, -0.001, 10.426], [-1.541, 2.672, 10.425], [-9.255, 1.784, 12.092], [-10.803, 4.452, 12.069], [-6.169, 1.779, 12.071], [-7.722, 4.454, 12.081], [-3.091, 1.779, 12.072], [-4.63, 4.458, 12.1], [-0.005, 1.784, 12.094], [-1.538, 4.454, 12.08], [-7.722, 0.889, 12.081], [-9.255, 3.559, 12.092], [-4.63, 0.884, 12.1], [-6.169, 3.564, 12.071], [-1.538, 0.889, 12.08], [-3.091, 3.564, 12.073], [-10.803, 0.891, 12.069], [-12.35, 3.559, 12.094], [-9.298, -0.002, 13.634], [-10.8, 2.671, 13.621], [-6.217, -0.002, 13.624], [-7.66, 2.671, 13.63], [-3.04, -0.002, 13.626], [-4.633, 2.671, 13.635], [0.033, -0.002, 13.635], [-1.601, 2.671, 13.63], [-10.823, 4.102, 15.744], [-8.356, 4.034, 15.748], [-5.881, 3.926, 15.744], [-3.418, 3.929, 15.744], [-13.288, 4.042, 15.748], [-10.822, 6.584, 15.744], [-8.354, 6.652, 15.748], [-5.88, 6.761, 15.744], [-3.417, 6.757, 15.745], [-13.288, 6.645, 15.748], [-12.065, 5.344, 17.522], [-9.577, 5.344, 17.52], [-7.1, 5.343, 17.472], [-4.65, 5.343, 17.444], [-2.198, 5.343, 17.476], [-12.045, 2.67, 17.453], [-9.599, 2.67, 17.456], [-7.134, 2.671, 17.501], [-4.649, 2.671, 17.529], [-2.163, 2.67, 17.499], [-10.821, 4.007, 19.212], [-8.352, 4.007, 19.212], [-5.883, 4.007, 19.212], [-3.414, 4.007, 19.212], [-13.29, 4.007, 19.212], [-10.821, 6.68, 19.212], [-8.352, 6.68, 19.212], [-5.883, 6.68, 19.212], [-3.414, 6.68, 19.212], [-13.29, 6.68, 19.212], [-12.056, 5.344, 20.993], [-9.587, 5.344, 20.993], [-7.118, 5.344, 20.993], [-4.649, 5.344, 20.993], [-2.18, 5.344, 20.993], [-12.056, 2.671, 20.993], [-9.587, 2.671, 20.993], [-7.118, 2.671, 20.993], [-4.649, 2.671, 20.993], [-2.18, 2.671, 20.993]]}, "work_of_adhesion_is_capped": "The calculated work to part is larger than the metal's own work of cohesion, so the work of adhesion is the latter. The work to part is the interface's, and a margin of under about 0.1 J/m² doesn't settle which would break first.", "run_times": ["search of a film's placings with PET-MAD (112 atoms): 48 s on 16 vCPUs (AMD EPYC).", "r²SCAN+rVV10 relaxation of a slab, 5 runs (40 to 112 atoms): 43 to 174 s each on 16 vCPUs (AMD EPYC, Intel Xeon)."]}